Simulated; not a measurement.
{"formula": "Na6Si3OS8", "space_group": "P2_1/c", "property": "relaxed structure and ground state", "method": {"name": "optB88-vdW", "program": "VASP 6.6.1", "in_general": "The crystal is relaxed with density functional theory in VASP, a plane-wave PAW code, using optB88-vdW, a nonlocal van der Waals functional, with spin. DFT starts from a learned potential's guess (PET-MAD or PET-OMat) where that lies near the starting structure, and from the starting structure too where the guess goes far. A few collinear magnetic orders are tried wherever a moment survives, and the relaxation keeps the starting symmetry unless such an order lowers it. All this is at 0 K, for perfectly ordered crystals, without zero-point energy, spin–orbit coupling or a Hubbard U. VASP gives the energies, forces and stresses, and our own optimiser moves the atoms and the cell, with the stress corrected for the finite cutoff."}, "values": {"volume_Å3_per_atom": 21.77, "density_g_per_cm3": 2.1, "formation_energy_eV_per_atom": -1.296, "band_gap_eV": 3.4, "least_direct_gap_eV": 3.48, "magnetic_order": "none"}, "structure": {"cell": {"a": 6.784, "b": 14.325, "c": 17.439, "beta": 112.34}, "sites": [["Na", "4e", 0.0087, 0.0752, 0.089], ["Na", "4e", 0.0702, 0.6502, 0.8604], ["Na", "4e", 0.1031, 0.188, 0.3271], ["Na", "4e", 0.274, 0.0621, 0.5282], ["Na", "4e", 0.3455, 0.5037, 0.2915], ["Na", "4e", 0.4572, 0.1708, 0.987], ["Si", "4e", 0.1942, 0.6434, 0.6509], ["Si", "4e", 0.3057, 0.6436, 0.1237], ["Si", "4e", 0.4837, 0.2332, 0.1745], ["O", "4e", 0.1876, 0.7434, 0.1289], ["S", "4e", 0.0845, 0.5387, 0.1224], ["S", "4e", 0.1021, 0.1141, 0.8424], ["S", "4e", 0.2017, 0.247, 0.0697], ["S", "4e", 0.2457, 0.6774, 0.3412], ["S", "4e", 0.2903, 0.5585, 0.5732], ["S", "4e", 0.406, 0.141, 0.2602], ["S", "4e", 0.4187, 0.6366, 0.0279], ["S", "4e", 0.4425, 0.626, 0.7764]], "relaxed_in": "optB88-vdW", "starting_structure": "a measured one from the Crystallography Open Database", "before_relaxation": {"space_group": "P2_1/c", "cell": {"a": 6.801, "b": 14.341, "c": 17.514, "beta": 112.29}, "sites": [["Na", "4e", 0.0116, 0.0765, 0.0881], ["Na", "4e", 0.0699, 0.6512, 0.8616], ["Na", "4e", 0.1075, 0.186, 0.327], ["Na", "4e", 0.2742, 0.0625, 0.5278], ["Na", "4e", 0.3455, 0.5009, 0.2918], ["Na", "4e", 0.4573, 0.1704, 0.9873], ["Si", "4e", 0.1939, 0.6462, 0.6509], ["Si", "4e", 0.3045, 0.6436, 0.1243], ["Si", "4e", 0.4916, 0.2331, 0.1772], ["O", "4e", 0.186, 0.7423, 0.1277], ["S", "4e", 0.0889, 0.539, 0.1229], ["S", "4e", 0.0972, 0.1156, 0.8424], ["S", "4e", 0.2138, 0.2475, 0.0738], ["S", "4e", 0.2456, 0.6774, 0.3407], ["S", "4e", 0.2883, 0.5613, 0.5746], ["S", "4e", 0.4139, 0.1415, 0.2609], ["S", "4e", 0.4199, 0.6358, 0.0308], ["S", "4e", 0.4365, 0.6293, 0.7738]]}}, "measured": ["The calculation began from the structure of COD 7044187 (Wu et al., Dalton Trans., 2017, doi:10.1039/C7DT03125D)."], "notes_on_the_results": {"notes": ["Relaxed Na₆Si₃OS₈: space group P2_1/c, 72 atoms in the primitive cell, 21.77 Å³ per atom, 2.10 g/cm³", "Neighbours: Na1 has 6 S at 2.79 to 3.31 Å [NaS₆ octahedron, uneven bonds, angles 67 to 103°]. Na2 has 6 S at 2.82 to 3.39 Å [1 more S at 3.96 Å]. Na3 has 1 O at 2.50 Å, 5 S at 2.80 to 3.35 Å and 2 Si at 3.26 Å. Na4 has 6 S at 2.83 to 3.34 Å and 1 Si at 3.35 Å [NaS₆ octahedron, uneven bonds, angles 65 to 102°]. Na5 has 6 S at 2.73 to 2.95 Å [NaS₆ octahedron, angles 74 to 105°]. Na6 has 5 S at 2.83 to 2.92 Å [distorted NaS₅ square pyramid]. Si1 and Si2 have 1 O at 1.66 Å and 3 S at 2.09 to 2.22 Å [SiOS₃ tetrahedron, angles 104 to 117°]. Si3 has 4 S at 2.09 to 2.20 Å [SiS₄ tetrahedron, angles 105 to 118°]. O has 2 Si at 1.66 Å (152° apart) and 1 Na at 2.50 Å. S1 and S4 have 1 Si at 2.11 to 2.12 Å and 5 Na at 2.80 to 2.99 Å. S2 and S7 have 1 Si at 2.09 to 2.10 Å and 5 Na at 2.73 to 3.35 Å. S3 and S5 have 1 Si at 2.09 to 2.10 Å and 4 Na at 2.79 to 2.96 Å. S6 has 2 Si at 2.20 and 2.22 Å (105° apart) and 3 Na (1 at 2.80, 1 at 2.95 and 1 at 3.31 Å). S8 has 2 Si at 2.17 and 2.21 Å (105° apart) and 3 Na (1 at 2.87, 1 at 3.34 and 1 at 3.39 Å). The shortest Si–Si distance is 3.22 Å and Na–Na 3.54 Å.", "Formation energy: −1.296 eV per atom, from bcc Na (space group Im-3m), Si (space group Fd-3m), O₂ molecules and orthorhombic S₈ (space group Fddd).", "Magnetism: no moments survive from a start with parallel spins.", "Band gap (optB88-vdW): 3.40 eV, indirect, from the zone-boundary point k = (0.5, 0, 0) to Γ. The least direct gap is 3.48 eV, at Γ. Here k is in the reciprocal axes of the conventional cell."]}, "run_times": {"this_calculation": ["The learned potential PET-MAD, first guess at the structure, which DFT may not use (72 atoms): 26 s on 4 vCPUs (AMD EPYC).", "VASP, optB88-vdW single point, 2 runs (72 atoms): 7.8 min (4 k-points, spin-polarised, light settings) and 9.6 min (16 k-points) on 32 vCPUs.", "The learned potential PET-OMat, finite-difference Hessian to precondition DFT's relaxation (72 atoms): 28 s on 4 vCPUs (AMD EPYC).", "VASP, optB88-vdW relaxation (72 atoms, 4 k-points, 4 steps): 14 min on 32 vCPUs (AMD EPYC).", "VASP, optB88-vdW single point with band energies (72 atoms, 8 k-points, bands at 67 k-points): 40 min on 32 vCPUs (AMD EPYC).", "Together these used 38 vCPU-hours."]}}